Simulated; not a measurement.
{"formula": "CuTcI6", "space_group": "C2/m", "property": "relaxed structure and formation energy", "method": {"name": "r²SCAN+rVV10", "program": "dft", "known_error": "On layered crystals in our tests, it missed measured formation enthalpies by 0.08 eV per atom and volumes by 1.9% on average. Its competing phases and elements may have used any of our builds. Put on one zero, their energies agreed within 0.13 meV per atom in nine of ten, but about one magnetic run in fifty ended in another state."}, "notes": ["The values with spin–orbit coupling rest on a further run, with no atom moved and the spins started along c. All the others leave it out.", "The hull is built from a list of measured and predicted phases of these elements, in the same method. Most of those were relaxed by a learned potential and then loosely by DFT, which in a few left the potential's cell as it was.", "In our tests the cohesive energies of 22 transition metals missed by 0.4 eV per atom on average, and a compound carries its elements' errors in proportion.", "The density takes Tc's mass number as 98.", "The states at the Fermi level are averaged over about 0.1 eV.", "A label such as I1 counts that element's sites, in the structure's order.", "The formation energy is relative to fcc Cu, hcp Tc and solid I₂.", "Our list of phases has no other structure of this formula, so none was compared.", "r²SCAN binds monovalent Cu in halides too weakly against divalent Cu and the metal, by 0.3 to 0.5 eV for each Cu atom in our tests against measurement. So it makes the real CuCl, CuBr and CuI unstable, and halides with less Cu too stable.", "Technetium has no stable isotope, so this crystal is radioactive.", "Without a U, r²SCAN+rVV10 can turn an insulating oxide or halide with moments into a metal.", "r²SCAN+rVV10 can give a metal moments that are too large, or that the real one lacks, and can choose the wrong order."], "structure": {"cell": {"a": 7.062, "b": 11.805, "c": 7.086, "beta": 113.87}, "sites": [["Cu", "2a", 0, 0, 0], ["Tc", "2d", 0, 0.5, 0.5], ["I", "4i", 0.2735, 0, 0.7292], ["I", "8j", 0.2402, 0.1593, 0.2439]], "relaxed_in": "r²SCAN+rVV10", "before_relaxation": {"source": "a calculated one from the Alexandria database", "space_group": "C2/m", "cell": {"a": 7.343, "b": 12.739, "c": 7.36, "beta": 116.76}, "sites": [["Cu", "2a", 0, 0, 0], ["Tc", "2d", 0, 0.5, 0.5], ["I", "4i", 0.2837, 0, 0.7168], ["I", "8j", 0.242, 0.1484, 0.243]]}}, "values": {"formation_energy_eV_per_atom": -0.147, "energy_above_hull_meV_per_atom": 51, "cohesive_energy_eV_per_atom": 2.58, "band_gap_eV": 0.0, "states_at_fermi_level_per_eV_per_atom": 0.35, "unenhanced_sommerfeld_coefficient_mJ_per_K2_per_mol_of_atoms": 0.84, "density_g_per_cm3": 5.67, "volume_Å3_per_atom": 33.76, "magnetic_order": "antiferromagnetic", "kind_of_order_is_decided_in_this_method": true, "net_moment_μB_per_formula_unit": 0.0, "formation_energy_with_spin_orbit_eV_per_atom": -0.142, "band_gap_with_spin_orbit_eV": 0.0, "states_at_fermi_level_with_spin_orbit_per_eV_per_atom": 0.41, "dimensions_of_bonding": 2, "is_polar": false, "nearest_neighbours_Å": {"Cu–I": 2.65, "Tc–I": 2.7}, "neighbours": {"Cu": "6 I (4 at 2.65 and 2 at 3.23 Å) [CuI₆ octahedron, uneven bonds]", "Tc": "6 I (2 at 2.70 and 4 at 2.74 Å) [TcI₆ octahedron, angles 87 to 93°]", "I1": "1 Tc at 2.70 Å and 1 Cu at 3.23 Å (Tc–I–Cu 180°)", "I2": "1 Cu at 2.65 Å and 1 Tc at 2.74 Å (Cu–I–Tc 91°)"}, "shortest_distances_of_other_pairs_Å": {"Cu–Tc": 3.86}, "lowest_mixture_of_other_formulas": [{"formula": "TcI4", "space_group": "Pbca", "share_of_atoms": 0.625, "formation_energy_eV_per_atom": -0.215, "structure_is_by_analogy": true}, {"formula": "Cu3I4", "space_group": "P-43m", "share_of_atoms": 0.292, "formation_energy_eV_per_atom": -0.217, "structure_is_from": "OQMD"}, {"formula": "I2", "share_of_atoms": 0.083}], "energy_above_that_mixture_meV_per_atom": 51}, "notes_on_the_results": {"notes": ["DFT reaches this structure both by itself and after a learned potential has taken the relaxation's first steps. No distortion of lower symmetry was looked for, except any that an order of spins or orbitals brings, so the crystal may be unstable against one.", "Through its 6 I, Cu shares edges with 2 Tc, and corners with 2 Tc. Through its 6 I, Tc shares edges with 2 Cu, and corners with 2 Cu.", "The strongest bonds, judged by their lengths, form layers, and the shortest contact between those is I–I at 4.03 Å."]}, "run_times": {"relaxation_and_ground_state": ["The learned potential PET-MAD, first guess at the structure, which DFT may not use (8 atoms): 9 s on 4 vCPUs (AMD EPYC).", "r²SCAN+rVV10 single point, 7 runs (8 atoms): from 15 s (3×3×3 k-mesh, spin-polarised) to 41 s (4×4×4 k-mesh, spin-polarised, light settings) on 4 vCPUs (Intel Xeon), summing to 3.3 min.", "r²SCAN+rVV10 single point, 11 runs (16 atoms, 32 k-points, spin-polarised, light settings): 10 to 24 s each on 16 vCPUs (Intel Xeon), summing to 3.2 min.", "r²SCAN+rVV10 relaxation, 6 runs (spin-polarised): from 20 s (8 atoms, 63 k-points, 2 steps) to 2.5 min (16 atoms, 224 k-points, 6 steps) on 16 vCPUs (Intel Xeon), summing to 7.0 min.", "r²SCAN+rVV10 single point with band energies (16 atoms, 224 k-points, bands at 244 k-points, spin-polarised): 4.0 min on 16 vCPUs (Intel Xeon).", "r²SCAN+rVV10 single point with density of states (16 atoms, 40 k-points, 320-point k-mesh for the density of states, spin-polarised): 94 s on 16 vCPUs (Intel Xeon).", "r²SCAN+rVV10+SOC single point with density of states (16 atoms, 40 k-points, 320-point k-mesh for the density of states): 4.5 min on 16 vCPUs (Intel Xeon).", "Together these used 5.6 vCPU-hours."]}}